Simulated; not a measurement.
{"material": "BaTiO₃/K₀.₅Ag₀.₅NbO₃ on SrTiO₃(001)", "family": "junctions of perovskite oxides", "design": {"substrate": "SrTiO3", "face": "001", "first": "BaTiO3", "second": "K0.5Ag0.5NbO3"}, "junction": "BaTiO₃/K₀.₅Ag₀.₅NbO₃ on SrTiO₃(001)", "structure": "perovskite", "substrate": "SrTiO₃", "face": "(001)", "method": {"program": "dft", "version": "0.2.0 for most permittivities and relaxations of superlattices", "settings": "PAW at 520 eV. Each layer is relaxed in r²SCAN as a strained bulk crystal. Its band edges are those of a dielectric-dependent hybrid, which is PBE0 with its share of exact exchange set once to the inverse of the layer's electronic permittivity in r²SCAN. r²SCAN adds the shifts from a finer k-mesh and from spin–orbit coupling. The potentials at the atoms of an r²SCAN superlattice line up the two layers, whose middles are held while the interfaces relax, and the barriers are the mean of its two interfaces'."}, "check_against_measurements": {"summary": "The barrier for holes was compared with five measured junctions (Schafranek et al., 2011; Treske et al., 2015; Baniecki et al., 2017; Kim et al., 2019; Hoffmann et al., 2026), which are too few for a verdict. Two of the five are photoemission values that their authors think 0.3 and 0.4 eV too small, and two more junctions were left out since laboratories disagree. Its mean error was 0.58 eV in a value, more than the measured values' mean size of 0.34 eV, and 0.43 eV in a change between two junctions, which beats predicting no change (0.73 eV) only through one of the five. Two barriers calculated as 1.1 eV were measured as 0.16 and 0.30 eV, and one calculated as −0.54 eV as 0.15 eV. HSE06, which hadn't been chosen beforehand, did better on the same five, with 0.37 eV in a value and 0.16 eV in a change. The barrier for electrons did worse than predicting no change, with a mean error of 1.2 eV on six junctions, whose values were derived from valence offsets and gaps, or from tunnelling fits that their authors call underestimates (Kim et al., 2017 and 2019; Cho et al., 2021). Alloys and the gaps are unchecked.", "properties": {"barrier for holes": {"bar": "missed, with too few cases, an error in a change of 0.43 eV, against a bar of 0.35 and 0.73 for predicting no change, and an error in a value of 0.58 eV, against a bar of 0.17", "least_change_taken_as_resolved": "0.75 eV"}}, "failed": {"barrier for electrons": "an error in a change of 0.83 eV, against a bar of 0.13 and 0.27 for predicting no change"}}, "warnings": "An alloy is one small ordered cell, the interfaces are undoped, and the atoms don't vibrate. Whether a layer could be grown, or would relax its strain, separate or take another structure, is untested. Each bulk layer keeps a centre of inversion, so a ferroelectric is calculated unpolarised. The superlattice's free planes can polarise. In five junctions with a titanate, barring their moves in the plane changed the r²SCAN line-up by up to 0.05 eV. Relaxed in the DFT code's r²SCAN, eleven alloys' lattice constants lay from 0.1% below to 0.8% above the interpolated ones, so an alloy's strains can be out by that much. Two B cations in equal amounts are in rock-salt order, whose gap may be far from a random alloy's. The layers share an AO plane at one interface and a BO₂ plane at the other, and the barriers are the mean of the two. Those planes leave no charge even where the cations' valences differ, so any electron gas is left out.", "definitions": "The barrier for electrons is the second layer's conduction edge less the first's, and that for holes is the first's valence edge less the second's. Of the four methods, the last is the result, and the only one that the check against measurements speaks of. The substrate only sets the lattice in the plane. Strain is positive under tension, against a lattice that in an alloy is interpolated linearly between calculated ones.", "barriers_from_the_first_layer_into_the_second_eV": {"r²SCAN": {"electrons": -0.398, "holes": -0.069}, "HSE06": {"electrons": -0.553, "holes": 0.013}, "dielectric-dependent hybrid": {"electrons": -0.513, "holes": -0.069}, "that hybrid with spin–orbit coupling": {"electrons": -0.503, "holes": -0.112}}, "calculated_alignment": "straddling (type I)", "layers": [{"material": "BaTiO₃", "is_an_ordered_model_of_an_alloy": false, "strains_along_the_cell_vectors_in_the_plane_percent": [-2.21, -2.21], "principal_strains_in_the_plane_percent": [-2.21, -2.21], "strain_along_the_growth_percent": 1.7, "mean_bonds_A": {"Ti–O": 1.979}, "mean_B_O_B_angles_degrees": {"in the plane": 180.0, "across the plane": 180.0}, "electronic_permittivity_r2scan": 6.0, "share_of_exact_exchange": 0.167, "orbitals_of_the_edges_r2scan": {"valence": {"O 2p": 1.0}, "conduction": {"Ti 3d": 1.0}}, "gap_eV": {"r²SCAN": 2.156, "HSE06": 3.223, "dielectric-dependent hybrid": 3.214, "that hybrid with spin–orbit coupling": 3.203}, "structure_before_relaxing_A": {"symbols": ["O", "O", "O", "O", "O", "O", "O", "O", "O", "O", "O", "O", "Ti", "Ti", "Ti", "Ti", "Ba", "Ba", "Ba", "Ba"], "cell": [[5.524, 0.0, 0.0], [0.0, 5.524, 0.0], [0.0, 0.0, 8.095968]], "positions": [[1.2429, 1.5191, -0.202422], [4.0049, 1.2429, 0.202422], [1.5191, 4.2811, -0.202422], [4.2811, 4.0049, 0.202422], [0.276169, 0.0, 2.023992], [2.485831, 2.762, 2.023992], [1.2429, 1.5191, 4.250406], [4.0049, 1.2429, 3.845562], [1.5191, 4.2811, 4.250406], [4.2811, 4.0049, 3.845562], [-0.276169, 0.0, 6.071976], [3.038169, 2.762, 6.071976], [0.0, 0.0, 0.0], [2.762, 2.762, 0.0], [0.0, 0.0, 4.047984], [2.762, 2.762, 4.047984], [2.762, 0.0, 2.023992], [0.0, 2.762, 2.023992], [2.762, 0.0, 6.071976], [0.0, 2.762, 6.071976]]}, "structure_after_relaxing_A": {"symbols": ["O", "O", "O", "O", "O", "O", "O", "O", "O", "O", "O", "O", "Ti", "Ti", "Ti", "Ti", "Ba", "Ba", "Ba", "Ba"], "cell": [[5.524, 0.0, 0.0], [0.0, 5.524, 0.0], [0.0, 0.0, 8.123792]], "positions": [[1.380992, 1.381013, 8.123798], [4.142992, 1.380987, -5e-06], [1.381008, 4.143013, 8.123798], [4.143008, 4.142987, -5e-06], [5e-06, 1.4e-05, 2.030948], [2.761995, 2.762014, 2.030948], [1.380992, 1.381013, 4.061891], [4.142992, 1.380987, 4.061901], [1.381008, 4.143013, 4.061891], [4.143008, 4.142987, 4.061901], [5.523995, -1.4e-05, 6.092844], [2.762005, 2.761986, 6.092844], [0.0, 0.0, 0.0], [2.762, 2.762, 0.0], [0.0, 0.0, 4.061896], [2.762, 2.762, 4.061896], [2.76201, 2.3e-05, 2.030948], [-1e-05, 2.762023, 2.030948], [2.76199, -2.3e-05, 6.092844], [1e-05, 2.761977, 6.092844]]}}, {"material": "K₀.₅Ag₀.₅NbO₃", "is_an_ordered_model_of_an_alloy": true, "strains_along_the_cell_vectors_in_the_plane_percent": [-1.41, -1.41], "principal_strains_in_the_plane_percent": [-1.41, -1.41], "strain_along_the_growth_percent": 0.94, "mean_bonds_A": {"Nb–O": 1.982}, "mean_B_O_B_angles_degrees": {"in the plane": 165.8, "across the plane": 168.6}, "electronic_permittivity_r2scan": 6.3, "share_of_exact_exchange": 0.159, "orbitals_of_the_edges_r2scan": {"valence": {"O 2p": 0.47, "Ag 4d": 0.529}, "conduction": {"Nb 4d": 1.0}}, "gap_eV": {"r²SCAN": 1.689, "HSE06": 2.682, "dielectric-dependent hybrid": 2.632, "that hybrid with spin–orbit coupling": 2.588}, "structure_before_relaxing_A": {"symbols": ["O", "O", "O", "O", "O", "O", "O", "O", "O", "O", "O", "O", "Nb", "Nb", "Nb", "Nb", "K", "Ag", "K", "Ag"], "cell": [[5.524, 0.0, 0.0], [0.0, 5.524, 0.0], [0.0, 0.0, 7.991801]], "positions": [[1.2429, 1.5191, -0.199791], [4.0049, 1.2429, 0.199791], [1.5191, 4.2811, -0.199791], [4.2811, 4.0049, 0.199791], [0.276206, 0.0, 1.99795], [2.485794, 2.762, 1.99795], [1.2429, 1.5191, 4.195691], [4.0049, 1.2429, 3.796109], [1.5191, 4.2811, 4.195691], [4.2811, 4.0049, 3.796109], [-0.276206, 0.0, 5.99385], [3.038206, 2.762, 5.99385], [0.0, 0.0, 0.0], [2.762, 2.762, 0.0], [0.0, 0.0, 3.9959], [2.762, 2.762, 3.9959], [2.762, 0.0, 1.99795], [0.0, 2.762, 1.99795], [2.762, 0.0, 5.99385], [0.0, 2.762, 5.99385]]}, "structure_after_relaxing_A": {"symbols": ["O", "O", "O", "O", "O", "O", "O", "O", "O", "O", "O", "O", "Nb", "Nb", "Nb", "Nb", "K", "Ag", "K", "Ag"], "cell": [[5.524, 0.0, 0.0], [0.0, 5.524, 0.0], [0.0, 0.0, 7.998595]], "positions": [[1.240899, 1.521101, 7.789851], [4.001906, 1.239904, -8e-06], [1.522094, 4.284096, 7.998603], [4.283101, 4.002899, 0.208744], [0.102548, 0.170794, 1.999649], [2.591275, 2.6594, 1.999649], [1.240899, 1.521101, 4.208041], [4.001906, 1.239904, 3.999306], [1.522094, 4.284096, 3.999289], [4.283101, 4.002899, 3.790554], [5.421452, -0.170794, 5.998946], [2.932725, 2.8646, 5.998946], [-0.0, -0.0, 0.0], [2.762, 2.762, 0.0], [-0.0, -0.0, 3.999297], [2.762, 2.762, 3.999297], [2.789783, -0.027762, 1.999649], [0.019536, 2.742438, 1.999649], [2.734217, 0.027762, 5.998946], [-0.019536, 2.781562, 5.998946]]}}], "superlattice": {"thicknesses_A": {"BaTiO₃": 22.3, "K₀.₅Ag₀.₅NbO₃": 26.0}, "atoms_held": [1, 3, 6, 8, 11, 14, 17, 20, 23, 26, 29, 31, 34, 36, 39, 42, 45, 48, 51, 53, 56, 59, 63, 66, 70, 73, 76, 79, 82, 85, 89, 92, 95, 98, 102, 105, 108, 111, 115, 118], "structure_before_relaxing_A": {"symbols": ["O", "O", "O", "O", "O", "O", "O", "O", "O", "O", "O", "O", "O", "O", "O", "O", "O", "O", "O", "O", "O", "O", "O", "O", "O", "O", "O", "O", "O", "O", "O", "O", "O", "Ti", "Ti", "Ti", "Ti", "Ti", "Ti", "Ti", "Ti", "Ti", "Ti", "Ti", "Ba", "Ba", "Ba", "Ba", "Ba", "Ba", "Ba", "Ba", "Ba", "Ba", "Ba", "O", "O", "O", "O", "O", "O", "O", "O", "O", "O", "O", "O", "O", "O", "O", "O", "O", "O", "O", "O", "O", "O", "O", "O", "O", "O", "O", "O", "O", "O", "O", "O", "O", "O", "O", "O", "O", "O", "O", "Nb", "Nb", "Nb", "Nb", "Nb", "Nb", "Nb", "Nb", "Nb", "Nb", "Nb", "Nb", "Nb", "K", "K", "K", "Ag", "Ag", "Ag", "K", "K", "K", "K", "Ag", "Ag", "Ag"], "cell": [[5.524, 0.0, 0.0], [0.0, 5.524, 0.0], [0.0, 0.0, 48.335862]], "positions": [[1.380992, 1.381013, 6e-06], [1.380992, 1.381013, 8.123798], [1.380992, 1.381013, 16.24759], [4.142992, 1.380987, 8.123787], [4.142992, 1.380987, 16.247579], [1.381008, 4.143013, 6e-06], [1.381008, 4.143013, 8.123798], [1.381008, 4.143013, 16.24759], [4.143008, 4.142987, 8.123787], [4.143008, 4.142987, 16.247579], [5e-06, 1.4e-05, 2.030948], [5e-06, 1.4e-05, 10.15474], [5e-06, 1.4e-05, 18.278532], [2.761995, 2.762014, 2.030948], [2.761995, 2.762014, 10.15474], [2.761995, 2.762014, 18.278532], [1.380992, 1.381013, 4.061891], [1.380992, 1.381013, 12.185683], [1.380992, 1.381013, 20.309475], [4.142992, 1.380987, 4.061901], [4.142992, 1.380987, 12.185693], [4.142992, 1.380987, 20.309485], [1.381008, 4.143013, 4.061891], [1.381008, 4.143013, 12.185683], [1.381008, 4.143013, 20.309475], [4.143008, 4.142987, 4.061901], [4.143008, 4.142987, 12.185693], [4.143008, 4.142987, 20.309485], [5.523995, 5.523986, 6.092844], [5.523995, 5.523986, 14.216636], [2.762005, 2.761986, 6.092844], [2.762005, 2.761986, 14.216636], [2.762005, 2.761986, 22.340428], [0.0, 0.0, -0.0], [0.0, 0.0, 8.123792], [0.0, 0.0, 16.247584], [2.762, 2.762, 8.123792], [2.762, 2.762, 16.247584], [0.0, 0.0, 4.061896], [0.0, 0.0, 12.185688], [0.0, 0.0, 20.30948], [2.762, 2.762, 4.061896], [2.762, 2.762, 12.185688], [2.762, 2.762, 20.30948], [2.76201, 2.3e-05, 2.030948], [2.76201, 2.3e-05, 10.15474], [2.76201, 2.3e-05, 18.278532], [5.52399, 2.762023, 2.030948], [5.52399, 2.762023, 10.15474], [5.52399, 2.762023, 18.278532], [2.76199, 5.523977, 6.092844], [2.76199, 5.523977, 14.216636], [1e-05, 2.761977, 6.092844], [1e-05, 2.761977, 14.216636], [1e-05, 2.761977, 22.340428], [1.240899, 1.521101, 24.131333], [1.240899, 1.521101, 32.129928], [1.240899, 1.521101, 40.128523], [4.001906, 1.239904, 24.340069], [4.001906, 1.239904, 32.338664], [4.001906, 1.239904, 40.337259], [4.001906, 1.239904, 48.335854], [1.522094, 4.284096, 24.340085], [1.522094, 4.284096, 32.33868], [1.522094, 4.284096, 40.337275], [4.283101, 4.002899, 24.548821], [4.283101, 4.002899, 32.547416], [4.283101, 4.002899, 40.546011], [4.283101, 4.002899, 0.208744], [0.102548, 0.170794, 26.339726], [0.102548, 0.170794, 34.338321], [0.102548, 0.170794, 42.336916], [2.591275, 2.6594, 26.339726], [2.591275, 2.6594, 34.338321], [2.591275, 2.6594, 42.336916], [1.240899, 1.521101, 28.548118], [1.240899, 1.521101, 36.546713], [1.240899, 1.521101, 44.545308], [4.001906, 1.239904, 28.339383], [4.001906, 1.239904, 36.337978], [4.001906, 1.239904, 44.336573], [1.522094, 4.284096, 28.339366], [1.522094, 4.284096, 36.337961], [1.522094, 4.284096, 44.336556], [4.283101, 4.002899, 28.130631], [4.283101, 4.002899, 36.129226], [4.283101, 4.002899, 44.127821], [5.421452, 5.353206, 22.340428], [5.421452, 5.353206, 30.339023], [5.421452, 5.353206, 38.337618], [5.421452, 5.353206, 46.336213], [2.932725, 2.8646, 30.339023], [2.932725, 2.8646, 38.337618], [2.932725, 2.8646, 46.336213], [-0.0, 0.0, 24.340077], [-0.0, 0.0, 32.338672], [-0.0, 0.0, 40.337267], [2.762, 2.762, 24.340077], [2.762, 2.762, 32.338672], [2.762, 2.762, 40.337267], [2.762, 2.762, 0.0], [-0.0, 0.0, 28.339374], [-0.0, 0.0, 36.337969], [-0.0, 0.0, 44.336564], [2.762, 2.762, 28.339374], [2.762, 2.762, 36.337969], [2.762, 2.762, 44.336564], [2.789783, 5.496238, 26.339726], [2.789783, 5.496238, 34.338321], [2.789783, 5.496238, 42.336916], [0.019536, 2.742438, 26.339726], [0.019536, 2.742438, 34.338321], [0.019536, 2.742438, 42.336916], [2.734217, 0.027762, 22.340428], [2.734217, 0.027762, 30.339023], [2.734217, 0.027762, 38.337618], [2.734217, 0.027762, 46.336213], [5.504464, 2.781562, 30.339023], [5.504464, 2.781562, 38.337618], [5.504464, 2.781562, 46.336213]]}, "structure_after_relaxing_A": {"symbols": ["O", "O", "O", "O", "O", "O", "O", "O", "O", "O", "O", "O", "O", "O", "O", "O", "O", "O", "O", "O", "O", "O", "O", "O", "O", "O", "O", "O", "O", "O", "O", "O", "O", "Ti", "Ti", "Ti", "Ti", "Ti", "Ti", "Ti", "Ti", "Ti", "Ti", "Ti", "Ba", "Ba", "Ba", "Ba", "Ba", "Ba", "Ba", "Ba", "Ba", "Ba", "Ba", "O", "O", "O", "O", "O", "O", "O", "O", "O", "O", "O", "O", "O", "O", "O", "O", "O", "O", "O", "O", "O", "O", "O", "O", "O", "O", "O", "O", "O", "O", "O", "O", "O", "O", "O", "O", "O", "O", "O", "Nb", "Nb", "Nb", "Nb", "Nb", "Nb", "Nb", "Nb", "Nb", "Nb", "Nb", "Nb", "Nb", "K", "K", "K", "Ag", "Ag", "Ag", "K", "K", "K", "K", "Ag", "Ag", "Ag"], "cell": [[5.524, 0.0, 0.0], [0.0, 5.524, 0.0], [0.0, 0.0, 48.335862]], "positions": [[1.36239, 1.379208, -0.034428], [1.380992, 1.381013, 8.123798], [1.373462, 1.381952, 16.237485], [4.142992, 1.380987, 8.123787], [4.145372, 1.381944, 16.238801], [1.372382, 4.168012, 0.021326], [1.381008, 4.143013, 8.123798], [1.373721, 4.156115, 16.238534], [4.143008, 4.142987, 8.123787], [4.145741, 4.155576, 16.240026], [0.008967, 0.007967, 2.129694], [5e-06, 1.4e-05, 10.15474], [0.002091, -0.002679, 18.298859], [2.75257, 2.747893, 1.970622], [2.761995, 2.762014, 10.15474], [2.759445, 2.756662, 18.235033], [1.394626, 1.387958, 4.081821], [1.380992, 1.381013, 12.185683], [1.370588, 1.353297, 20.29874], [4.1391, 1.387088, 4.076352], [4.142992, 1.380987, 12.185693], [4.157887, 1.358157, 20.285939], [1.395051, 4.131145, 4.074931], [1.381008, 4.143013, 12.185683], [1.37807, 4.094785, 20.284278], [4.138851, 4.131951, 4.069185], [4.143008, 4.142987, 12.185693], [4.142942, 4.10048, 20.271842], [5.523955, 5.522118, 6.152585], [5.523995, 5.523986, 14.216636], [2.763474, 2.762492, 6.086705], [2.762005, 2.761986, 14.216636], [2.790037, 2.778564, 22.34481], [-0.016181, -0.028909, -0.188716], [0.0, 0.0, 8.123792], [0.003106, -0.006302, 16.185981], [2.762, 2.762, 8.123792], [2.765087, 2.754994, 16.265914], [-0.008803, 0.001462, 4.001459], [0.0, 0.0, 12.185688], [-0.004678, 0.057686, 20.212581], [2.752495, 2.761213, 4.148149], [2.762, 2.762, 12.185688], [2.762677, 2.824852, 20.327546], [2.75785, -0.003132, 2.053424], [2.76201, 2.3e-05, 10.15474], [2.760846, 0.008926, 18.280809], [5.52104, 2.758743, 2.048195], [5.52399, 2.762023, 10.15474], [5.52444, 2.769983, 18.255297], [2.760976, 5.523491, 6.105075], [2.76199, 5.523977, 14.216636], [-0.001708, 2.761923, 6.104612], [1e-05, 2.761977, 14.216636], [-5.1e-05, 2.766923, 22.230258], [1.308923, 1.44995, 24.299532], [1.240899, 1.521101, 32.129928], [1.25345, 1.496724, 40.131247], [4.048866, 1.260405, 24.31971], [4.001906, 1.239904, 32.338664], [3.982834, 1.203234, 40.324877], [4.161947, 1.375536, 48.34633], [1.50247, 4.228298, 24.31338], [1.522094, 4.284096, 32.33868], [1.516434, 4.258211, 40.325184], [4.312984, 3.967857, 24.467506], [4.283101, 4.002899, 32.547416], [4.31274, 3.967034, 40.542006], [4.150567, 4.172896, 0.06272], [0.064486, 0.086858, 26.374445], [0.102548, 0.170794, 34.338321], [0.089529, 0.155471, 42.319442], [2.659576, 2.698827, 26.349726], [2.591275, 2.6594, 34.338321], [2.595184, 2.666771, 42.321745], [1.249724, 1.507563, 28.523477], [1.240899, 1.521101, 36.546713], [1.170525, 1.586661, 44.482292], [3.971077, 1.192263, 28.353605], [4.001906, 1.239904, 36.337978], [3.945471, 1.208023, 44.323756], [1.541993, 4.268949, 28.357092], [1.522094, 4.284096, 36.337961], [1.512521, 4.314255, 44.313973], [4.332645, 3.944232, 28.187135], [4.283101, 4.002899, 36.129226], [4.270559, 4.008214, 44.164461], [5.496655, 5.485091, 22.384622], [5.429131, 5.351528, 30.354637], [5.421452, 5.353206, 38.337618], [5.469291, 5.431603, 46.313572], [2.930445, 2.857024, 30.35163], [2.932725, 2.8646, 38.337618], [2.836695, 2.820799, 46.297461], [-0.0238, 0.025767, 24.311354], [0.0, 0.0, 32.338672], [-0.002772, 0.087229, 40.301556], [2.742971, 2.788442, 24.374749], [2.762, 2.762, 32.338672], [2.788208, 2.840107, 40.338485], [2.759019, 2.750194, -0.041683], [-0.020163, 0.090183, 28.33409], [0.0, 0.0, 36.337969], [0.093236, 0.029201, 44.286223], [2.779936, 2.849616, 28.364611], [2.762, 2.762, 36.337969], [2.854845, 2.746305, 44.315825], [2.765941, 5.528672, 26.332451], [2.789783, 5.496238, 34.338321], [2.804755, 5.503767, 42.31499], [0.046385, 2.774527, 26.38061], [0.019536, 2.742438, 34.338321], [0.069871, 2.805202, 42.336112], [2.746766, 0.021565, 22.222724], [2.726755, 0.044361, 30.353626], [2.734217, 0.027762, 38.337618], [2.760696, 0.004517, 46.357436], [5.534562, 2.812061, 30.351316], [5.504464, 2.781562, 38.337618], [5.543679, 2.782764, 46.39479]]}}, "run_times": ["r²SCAN relaxation of a strained layer in the DFT code, 4 runs (20 atoms): 23 to 39 s each on 16 vCPUs (AMD EPYC, Intel Xeon).", "r²SCAN bands and permittivity of a strained layer in the DFT code, 2 runs (20 atoms): 29 to 45 s each on 16 vCPUs (AMD EPYC).", "r²SCAN, HSE06, dielectric-dependent hybrid and spin–orbit levels of a strained layer in the DFT code, 2 runs (20 atoms): 61 to 90 s each on 16 vCPUs (AMD EPYC).", "r²SCAN relaxation of the superlattice (120 atoms): 613 s on 16 vCPUs (Intel Xeon)."]}